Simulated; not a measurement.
{"series": "Core levels after adsorption of the chlorosilanes on hydroxylated wurtzite ZnO(0001), with 5.6 bridging OH per nm²", "what_changes": "the number of Cl", "about": "These values are gathered from the members' own records, and the series may have further members that aren't given here. A pair of members is compared in the methods that have both. The methods disagree on it if two put it in opposite orders, each by more than any stated margin, and it's otherwise too close to tell if one is within that margin. Signs are counted likewise. A percentage is null where the mean size is within the margin. Agreement between methods doesn't show that they're right.", "quantities": [{"quantity": "Si 2p3/2 binding energy from the clean face's vacuum level, in eV", "methods_and_checks": ["Plane-wave PAW DFT in VASP 6.6.1, as the difference of total energies with and without a core hole, corrected on a surface for the hole's periodic images. Each functional takes the same structure, which r²SCAN+rVV10 in our DFT code relaxed, mostly from a learned potential's proposal. Each element's binding energies are tied to one measured line, so the functionals' agreement on their size shows little, and it's their changes between members that test them. The runs have a frozen core, and on our test molecules r²SCAN's 2p shifts of Al, Si, P and S were on average 6 to 7% larger than all-electron PySCF's, by up to 0.6 eV, and some metals' were off by as large a share or more. A small shift whose initial- and final-state parts nearly cancel can be off by a larger one. A member with unlike atoms of an element gives the sort that its note names. Unless the quantity names an element, that atom can be of another element from one member to the next, as the one that binds comes first. Outside metals each face has its own zero, its vacuum level, so a change of binding energy between faces includes that of their potentials, and spectra wouldn't show it as it stands. Members can differ in their site and coverage, and their own records have the known errors."], "members": [{"member": "SiH4", "note": "2p3/2 of Si in SiH4, bonded to 4 H, and to O of the surface; its own record has a doubt; its sort is unchecked against measurements", "r²SCAN": 104.25, "HSE06": 104.35, "PBEsol": 104.14}, {"member": "SiH2Cl2", "note": "2p3/2 of Si in SiH2Cl2, bonded to 2 H and 2 Cl, and to O of the surface; its own record has a doubt; its sort is unchecked against measurements", "r²SCAN": 105.31, "HSE06": 105.41, "PBEsol": 105.13}, {"member": "SiHCl3", "note": "2p3/2 of Si in SiHCl3, bonded to H and 3 Cl, and to O of the surface; its own record has a doubt; its sort is unchecked against measurements", "r²SCAN": 106.15, "HSE06": 106.25, "PBEsol": 105.93}], "agreement": {"margin": 0.1, "all methods": {"on_each_member's_sign": {"agree": 3, "disagree": 0}, "on_each_pair's_order": {"agree": 3, "disagree": 0}}, "HSE06 against r²SCAN": {"on_each_member's_sign": {"agree": 3, "disagree": 0}, "on_each_pair's_order": {"agree": 3, "disagree": 0}, "mean_difference": 0.1, "mean_absolute_difference_as_percent_of_the_mean_size": 0.1, "mean_absolute_difference_in_changes_between_members_as_percent_of_their_mean_size": 0.0}, "PBEsol against r²SCAN": {"on_each_member's_sign": {"agree": 3, "disagree": 0}, "on_each_pair's_order": {"agree": 3, "disagree": 0}, "mean_difference": -0.17, "mean_absolute_difference_as_percent_of_the_mean_size": 0.2, "mean_absolute_difference_in_changes_between_members_as_percent_of_their_mean_size": 5.8}}}, {"quantity": "shift of the named atom's line from the free molecule's, in eV", "methods_and_checks": ["Plane-wave PAW DFT in VASP 6.6.1, as the difference of total energies with and without a core hole, corrected on a surface for the hole's periodic images. Each functional takes the same structure, which r²SCAN+rVV10 in our DFT code relaxed, mostly from a learned potential's proposal. Each element's binding energies are tied to one measured line, so the functionals' agreement on their size shows little, and it's their changes between members that test them. The runs have a frozen core, and on our test molecules r²SCAN's 2p shifts of Al, Si, P and S were on average 6 to 7% larger than all-electron PySCF's, by up to 0.6 eV, and some metals' were off by as large a share or more. A small shift whose initial- and final-state parts nearly cancel can be off by a larger one. A member with unlike atoms of an element gives the sort that its note names. Unless the quantity names an element, that atom can be of another element from one member to the next, as the one that binds comes first. Outside metals each face has its own zero, its vacuum level, so a change of binding energy between faces includes that of their potentials, and spectra wouldn't show it as it stands. Members can differ in their site and coverage, and their own records have the known errors."], "members": [{"member": "SiH4", "note": "2p3/2 of Si in SiH4, bonded to 4 H, and to O of the surface; counted from free SiH4's Si bonded to 4 H; its own record has a doubt; its sort is unchecked against measurements", "r²SCAN": -2.85, "HSE06": -2.75, "PBEsol": -2.96}, {"member": "SiH2Cl2", "note": "2p3/2 of Si in SiH2Cl2, bonded to 2 H and 2 Cl, and to O of the surface; counted from free SiH2Cl2's Si bonded to 2 H and 2 Cl; its own record has a doubt; its sort is unchecked against measurements", "r²SCAN": -3.54, "HSE06": -3.48, "PBEsol": -3.61}, {"member": "SiHCl3", "note": "2p3/2 of Si in SiHCl3, bonded to H and 3 Cl, and to O of the surface; counted from free SiHCl3's Si bonded to H and 3 Cl; its own record has a doubt; its sort is unchecked against measurements", "r²SCAN": -3.4, "HSE06": -3.36, "PBEsol": -3.45}], "agreement": {"margin": 0.1, "all methods": {"on_each_member's_sign": {"agree": 3, "disagree": 0}, "on_each_pair's_order": {"agree": 3, "disagree": 0}}, "HSE06 against r²SCAN": {"on_each_member's_sign": {"agree": 3, "disagree": 0}, "on_each_pair's_order": {"agree": 3, "disagree": 0}, "mean_difference": 0.0667, "mean_absolute_difference_as_percent_of_the_mean_size": 2.0, "mean_absolute_difference_in_changes_between_members_as_percent_of_their_mean_size": 8.7}, "PBEsol against r²SCAN": {"on_each_member's_sign": {"agree": 3, "disagree": 0}, "on_each_pair's_order": {"agree": 3, "disagree": 0}, "mean_difference": -0.0767, "mean_absolute_difference_as_percent_of_the_mean_size": 2.3, "mean_absolute_difference_in_changes_between_members_as_percent_of_their_mean_size": 8.7}}}, {"quantity": "shift from the substrate's own line, of a surface atom that the species has changed, in eV", "methods_and_checks": ["Plane-wave PAW DFT in VASP 6.6.1, as the difference of total energies with and without a core hole, corrected on a surface for the hole's periodic images. Each functional takes the same structure, which r²SCAN+rVV10 in our DFT code relaxed, mostly from a learned potential's proposal. Each element's binding energies are tied to one measured line, so the functionals' agreement on their size shows little, and it's their changes between members that test them. The runs have a frozen core, and on our test molecules r²SCAN's 2p shifts of Al, Si, P and S were on average 6 to 7% larger than all-electron PySCF's, by up to 0.6 eV, and some metals' were off by as large a share or more. A small shift whose initial- and final-state parts nearly cancel can be off by a larger one. A member with unlike atoms of an element gives the sort that its note names. Unless the quantity names an element, that atom can be of another element from one member to the next, as the one that binds comes first. Outside metals each face has its own zero, its vacuum level, so a change of binding energy between faces includes that of their potentials, and spectra wouldn't show it as it stands. Members can differ in their site and coverage, and their own records have the known errors."], "members": [{"member": "SiH4", "note": "1s of surface O bonded to H and Zn, and to Si of the species; its own record has a doubt; its sort is unchecked against measurements. Its polar slab has a field that, by a PBEsol test of one ending, lowers the top's lines against the substrate's own by roughly 0.2 eV, which can be most of a shift.", "r²SCAN": 1.81, "HSE06": 1.92, "PBEsol": 1.6}, {"member": "SiH2Cl2", "note": "2p3/2 of surface Zn bonded to 3 O, and to Cl of the species; its own record has a doubt; its sort is unchecked against measurements. Its polar slab has a field that, by a PBEsol test of one ending, lowers the top's lines against the substrate's own by roughly 0.2 eV, which can be most of a shift.", "r²SCAN": 0.45, "HSE06": 0.49, "PBEsol": 0.38}, {"member": "SiHCl3", "note": "1s of surface O bonded to H and Zn, and to Si of the species; its own record has a doubt; its sort is unchecked against measurements. Its polar slab has a field that, by a PBEsol test of one ending, lowers the top's lines against the substrate's own by roughly 0.2 eV, which can be most of a shift.", "r²SCAN": 1.89, "HSE06": 2.0, "PBEsol": 1.64}], "agreement": {"margin": 0.1, "all methods": {"on_each_member's_sign": {"agree": 3, "disagree": 0}, "on_each_pair's_order": {"agree": 2, "disagree": 0, "too_close_to_tell": 1}}, "HSE06 against r²SCAN": {"on_each_member's_sign": {"agree": 3, "disagree": 0}, "on_each_pair's_order": {"agree": 2, "disagree": 0, "too_close_to_tell": 1}, "mean_difference": 0.0867, "mean_absolute_difference_as_percent_of_the_mean_size": 6.3, "mean_absolute_difference_in_changes_between_members_as_percent_of_their_mean_size": 4.9}, "PBEsol against r²SCAN": {"on_each_member's_sign": {"agree": 3, "disagree": 0}, "on_each_pair's_order": {"agree": 2, "disagree": 0, "too_close_to_tell": 1}, "mean_difference": -0.177, "mean_absolute_difference_as_percent_of_the_mean_size": 12.8, "mean_absolute_difference_in_changes_between_members_as_percent_of_their_mean_size": 12.5}}}, {"quantity": "Cl 2p3/2 binding energy from the clean face's vacuum level, in eV", "methods_and_checks": ["Plane-wave PAW DFT in VASP 6.6.1, as the difference of total energies with and without a core hole, corrected on a surface for the hole's periodic images. Each functional takes the same structure, which r²SCAN+rVV10 in our DFT code relaxed, mostly from a learned potential's proposal. Each element's binding energies are tied to one measured line, so the functionals' agreement on their size shows little, and it's their changes between members that test them. The runs have a frozen core, and on our test molecules r²SCAN's 2p shifts of Al, Si, P and S were on average 6 to 7% larger than all-electron PySCF's, by up to 0.6 eV, and some metals' were off by as large a share or more. A small shift whose initial- and final-state parts nearly cancel can be off by a larger one. A member with unlike atoms of an element gives the sort that its note names. Unless the quantity names an element, that atom can be of another element from one member to the next, as the one that binds comes first. Outside metals each face has its own zero, its vacuum level, so a change of binding energy between faces includes that of their potentials, and spectra wouldn't show it as it stands. Members can differ in their site and coverage, and their own records have the known errors."], "members": [{"member": "SiH2Cl2", "note": "2p3/2 of Cl in SiH2Cl2, bonded to Si, and to Zn of the surface; its own record has a doubt; its sort is unchecked against measurements", "r²SCAN": 203.1, "HSE06": 203.09, "PBEsol": 203.04}, {"member": "SiHCl3", "note": "2p3/2 of Cl in SiHCl3, bonded to Si; the mean of 1 at 202.18 and 2 at 202.60 in r²SCAN; its own record has a doubt; its sort is unchecked against measurements", "r²SCAN": 202.46, "HSE06": 202.45, "PBEsol": 202.45}], "agreement": {"margin": 0.1, "all methods": {"on_each_member's_sign": {"agree": 2, "disagree": 0}, "on_each_pair's_order": {"agree": 1, "disagree": 0}}, "HSE06 against r²SCAN": {"on_each_member's_sign": {"agree": 2, "disagree": 0}, "on_each_pair's_order": {"agree": 1, "disagree": 0}, "mean_difference": -0.01, "mean_absolute_difference_as_percent_of_the_mean_size": 0.0, "mean_absolute_difference_in_changes_between_members_as_percent_of_their_mean_size": 0.0}, "PBEsol against r²SCAN": {"on_each_member's_sign": {"agree": 2, "disagree": 0}, "on_each_pair's_order": {"agree": 1, "disagree": 0}, "mean_difference": -0.035, "mean_absolute_difference_as_percent_of_the_mean_size": 0.0, "mean_absolute_difference_in_changes_between_members_as_percent_of_their_mean_size": 7.8}}}]}